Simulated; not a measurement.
{"formula": "SrVF5", "space_group": "P2_1/c", "property": "band gap and magnetic moments under pressure", "method": {"name": "r²SCAN+U (U = 1 eV on V), from cells of slightly less and more volume with the shape and atoms relaxed, at 0 K", "program": "dft", "known_error": "In our tests of r²SCAN on nine mostly stiff crystals without moments, the gap's dE/d ln V was on average 1.0 eV from the measured one and its dE/dP 7 meV per GPa, though a soft crystal's error per GPa can be many times that, and those tests say nothing of a magnet's slopes."}, "notes": ["The remaining notes are on the crystal's structure and ground state.", "In our tests on five chlorides and bromides, the gap in r²SCAN with a U was up to 1.5 eV too narrow. We have tested no fluoride, whose gap may be several eV too narrow.", "r²SCAN+U can choose the wrong magnetic order, or give one to a crystal that really has none."], "caution": "Some of these results are doubtful; see the notes after them.", "values": {"gap_slope_with_pressure_meV_per_GPa": -13.5, "gap_slope_with_log_volume_eV": 0.87, "least_direct_gap_slope_with_log_volume_eV": 0.82, "log_moment_slope_with_log_volume": 0.0, "hydrostatic_bulk_modulus_GPa": 64.3}, "structure": {"cell": {"a": 7.061, "b": 7.251, "c": 14.702, "beta": 94.73}, "sites": [["Sr", "4e", 0.001, 0.1576, 0.138], ["Sr", "4e", 0.3087, 0.1612, 0.4156], ["V", "4e", 0.1897, 0.6846, 0.1256], ["V", "4e", 0.4934, 0.6193, 0.3369], ["F", "4e", -0.0048, 0.0099, 0.6069], ["F", "4e", 0.0284, 0.6876, 0.7059], ["F", "4e", 0.0454, 0.6742, 0.5349], ["F", "4e", 0.3032, 0.5049, 0.4059], ["F", "4e", 0.3021, 0.5538, 0.2305], ["F", "4e", 0.3135, 0.1603, 0.2438], ["F", "4e", 0.3115, 0.1946, 0.0683], ["F", "4e", 0.3477, 0.5782, 0.0417], ["F", "4e", 0.3557, 0.6623, 0.8495], ["F", "4e", 0.4029, 0.6351, 0.6485]], "relaxed_in": "r²SCAN+U (U = 1 eV on V)", "starting_structure": "a measured one from the Crystallography Open Database"}, "ground_state": {"method": "r²SCAN+U", "program": "dft", "energy_above_hull_meV_per_atom": 0, "band_gap_eV": 1.82, "magnetic_order": "antiferromagnetic", "kind_of_order_is_decided_in_this_method": false}, "notes_on_the_results": {"notes": ["With 2% less and more volume (steps of 0.02 in ln V), and the shape and atoms relaxed, in the same magnetic order, the pressure changes by +1.34 and −1.23 GPa, which is a bulk modulus of 64.3 GPa. Each 1% of volume changes a by 0.26%, b by 0.39% and c by 0.35%, and the angles too.", "The r²SCAN+U gap changes by −17 meV when squeezed and by +17 meV when stretched, so dE/d ln V is 0.87 eV and dE/dP is −13.5 meV per GPa.", "The least direct gap changes by −16 meV when squeezed and by +16 meV when stretched, so its dE/d ln V is 0.82 eV and its dE/dP is −12.7 meV per GPa.", "The integral of the spin density's size, which is 0.30 μB per atom, changes by 0.00% when squeezed and by 0.00% when stretched, so d ln m/d ln V is 0.00.", "A slope of under 1 eV in the volume is within the method's error, so even its sign is unsure.", "The remaining notes are on the crystal's structure and ground state.", "The magnetic order is undecided, since the lowest states are too close to rank with confidence.", "The gap depends on the order: in r²SCAN+U and on the same k-points, another state, with a net moment of 1.0 μB per formula unit, has a gap that is 0.06 eV narrower."]}, "run_times": {"this_property": ["r²SCAN+U relaxation in a fixed cell, 7 runs (56 atoms, 60 k-points, spin-polarised): from 5.4 min (4 steps) to 8.5 min (6 steps) on 16 vCPUs (AMD EPYC), summing to 50 min.", "r²SCAN+U single point with band energies, 3 runs (56 atoms, 60 k-points, bands at 26 k-points, spin-polarised): 2.1 to 3.6 min each on 16 vCPUs (AMD EPYC), summing to 8.2 min.", "Together these used 16 vCPU-hours."]}}